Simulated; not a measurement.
{"material": "amorphous Ga₂Si₂O₇ on Ge", "family": "amorphous insulators on silicon, germanium and other cubic channels", "design": {"channel": "Ge", "host": "Ga", "guest": "Si", "share": 0.5, "nitrogen": 0}, "what": "one periodic stack of amorphous Ga₂Si₂O₇ and Ge(001), with two interfaces", "formula": "Ga26Ge88O107Si26", "method": "A stack is periodic, with two abrupt interfaces on Ge(001), and has no native oxide, interlayer, hydrogen or fixed charge. The insulator has just enough extra anions to take the electrons of the faces' cut bonds. The insulator was melted and quenched between the faces by the learned potential PET-MAD, with every mass set to 25 u, under restraints that keep the channel whole, its back bonds free of anions, the anions apart and the film unpolarised. Then r²SCAN relaxed it for up to about eight steps at one k-point, with the channel's inner planes held, and lined up the two sides by the potentials at their atoms. The insulator's edges are medians over 6 cells of the glass alone, which PET-MAD quenched and r²SCAN relaxed. They are from PBE0 with 1/ε∞ of exact exchange, in one snapshot of PET-MAD's zero-point and 300 K vibrations. The channel's edges are HSE06's at r²SCAN's lattice, with the valence edge raised as spin–orbit coupling raises r²SCAN's. The code is our DFT code, but for the channel's lattice and spin–orbit shift and the glass's ε∞, which are VASP's.", "check_against_measurements": {"summary": "This method failed its check, against internal photoemission from one group on 12 channels and photoemission from seven groups on silicon. Between channels, a change in the insulator's conduction edge over the channel's valence edge was 0.68 eV off (root mean square), where 0.5 was allowed and predicting no change gives 0.70. A change of insulator was 0.69 eV off for electrons, against 0.64, and 0.87 for holes, against 0.92. Without silica, both were about twice as far off as predicting no change. Against internal photoemission, the conduction edges of insulators other than silica lay 0.5 eV too low on silicon, on average, and 0.5 eV too high on germanium. Barriers for holes were 0.7 eV too high on average, and Al₂O₃'s and HfO₂'s on silicon 0.9 to 2.3 eV too high. Nine of the alloy channels weren't compared, SiGe among them. The channel's gap, which the barrier for electrons subtracts, is unchecked, as are the density, the permittivity and the bonds.", "properties": {}}, "caveats": ["The potential feels no long-range field, and it sets where the ions near the interface end up, and so the interface's dipole. Melting eight pairs again in r²SCAN moved their mean barriers by up to 0.7 eV, and the standard errors leave that out.", "A stack has a gap if r²SCAN gives it over 0.3 eV at its one k-point. The others are averaged in, and the mean is unsound if they are the majority.", "By our own rule, a cell is partly crystallised if its cations' strongest Bragg peak is over half a perfect crystal's. Glassy ones have 0.15 to 0.4 of it, and some lie between.", "The hybrid's gaps of these glasses can miss those of real films by about 2 eV either way. Silica's is 9.9 eV against a measured 8.9 (Afanas'ev and Stesmans, 2000)."], "this_stack": {"electron_barrier_ev": 2.321, "hole_barrier_ev": 3.899, "r2scan_gap_at_one_k_point_ev": 0.813}, "mean_of_all_stacks": {"electron_barrier_ev": 2.037, "hole_barrier_ev": 4.182, "percent_with_a_gap": 100.0}, "partly_crystallised": false, "strongest_bragg_peak_of_the_cations": 0.162, "mean_atom_of_the_channel_faces": {"bonds_to_insulator_anions": 1.938, "bonds_to_insulator_cations": 0.0, "bonds_along_the_face": 0.125, "share_with_under_four_bonds": 0.0}, "largest_force_left_ev_angstrom": 0.148, "quench_ps": 14.1, "structure_from_learned_potential": {"lattice_angstrom": [[11.361, 0.0, 0.0], [0.0, 11.361, 0.0], [0.0, 0.0, 34.24]], "sites_fractional": [["Ge", 0.999, 0.9578, 0.4143], ["Ge", 0.2893, 0.2798, 0.407], ["Ge", 0.9897, 0.4575, 0.4135], ["Ge", 0.2761, 0.754, 0.4156], ["Ge", 0.4736, 0.9762, 0.4176], ["Ge", 0.7849, 0.2419, 0.4201], ["Ge", 0.4602, 0.423, 0.4181], ["Ge", 0.7858, 0.775, 0.4196], ["Ge", 0.1303, 0.3675, 0.3685], ["Ge", 0.3809, 0.118, 0.3716], ["Ge", 0.141, 0.8649, 0.3703], ["Ge", 0.3869, 0.605, 0.3781], ["Ge", 0.6324, 0.3572, 0.3786], ["Ge", 0.8876, 0.1146, 0.3722], ["Ge", 0.6222, 0.868, 0.3781], ["Ge", 0.8805, 0.6181, 0.3778], ["Ge", 0.9992, 0.2464, 0.3302], ["Ge", 0.2517, 0.0014, 0.3305], ["Ge", 0.0002, 0.7449, 0.3329], ["Ge", 0.252, 0.5044, 0.332], ["Ge", 0.5062, 0.2473, 0.3322], ["Ge", 0.7457, 0.9983, 0.3339], ["Ge", 0.5005, 0.7427, 0.3349], ["Ge", 0.7468, 0.4981, 0.3356], ["Ge", 0.125, 0.125, 0.2903], ["Ge", 0.375, 0.375, 0.2903], ["Ge", 0.125, 0.625, 0.2903], ["Ge", 0.375, 0.875, 0.2903], ["Ge", 0.625, 0.125, 0.2903], ["Ge", 0.875, 0.375, 0.2903], ["Ge", 0.625, 0.625, 0.2903], ["Ge", 0.875, 0.875, 0.2903], ["Ge", 0.0, 0.0, 0.2489], ["Ge", 0.25, 0.25, 0.2489], ["Ge", 0.0, 0.5, 0.2489], ["Ge", 0.25, 0.75, 0.2489], ["Ge", 0.5, 0.0, 0.2489], ["Ge", 0.75, 0.25, 0.2489], ["Ge", 0.5, 0.5, 0.2489], ["Ge", 0.75, 0.75, 0.2489], ["Ge", 0.125, 0.375, 0.2074], ["Ge", 0.375, 0.125, 0.2074], ["Ge", 0.125, 0.875, 0.2074], ["Ge", 0.375, 0.625, 0.2074], ["Ge", 0.625, 0.375, 0.2074], ["Ge", 0.875, 0.125, 0.2074], ["Ge", 0.625, 0.875, 0.2074], ["Ge", 0.875, 0.625, 0.2074], ["Ge", 0.0, 0.25, 0.1659], ["Ge", 0.25, 0.0, 0.1659], ["Ge", 0.0, 0.75, 0.1659], ["Ge", 0.25, 0.5, 0.1659], ["Ge", 0.5, 0.25, 0.1659], ["Ge", 0.75, 0.0, 0.1659], ["Ge", 0.5, 0.75, 0.1659], ["Ge", 0.75, 0.5, 0.1659], ["Ge", 0.125, 0.125, 0.1244], ["Ge", 0.375, 0.375, 0.1244], ["Ge", 0.125, 0.625, 0.1244], ["Ge", 0.375, 0.875, 0.1244], ["Ge", 0.625, 0.125, 0.1244], ["Ge", 0.875, 0.375, 0.1244], ["Ge", 0.625, 0.625, 0.1244], ["Ge", 0.875, 0.875, 0.1244], ["Ge", 0.9987, 0.0015, 0.0799], ["Ge", 0.2481, 0.2487, 0.082], ["Ge", 0.0028, 0.4995, 0.0825], ["Ge", 0.2444, 0.7558, 0.0803], ["Ge", 0.5007, 0.0038, 0.0827], ["Ge", 0.7474, 0.2495, 0.0822], ["Ge", 0.5022, 0.5057, 0.0841], ["Ge", 0.7465, 0.7507, 0.0832], ["Ge", 0.1218, 0.3702, 0.0395], ["Ge", 0.3818, 0.133, 0.0409], ["Ge", 0.1169, 0.8776, 0.0346], ["Ge", 0.3851, 0.6354, 0.0426], ["Ge", 0.629, 0.3857, 0.0437], ["Ge", 0.8668, 0.1246, 0.0384], ["Ge", 0.6243, 0.8782, 0.0419], ["Ge", 0.8771, 0.6291, 0.0442], ["Ge", 0.9677, 0.2693, 0.9965], ["Ge", 0.2687, 0.9983, 0.9994], ["Ge", 0.9638, 0.7616, 0.9958], ["Ge", 0.2763, 0.4874, 0.008], ["Ge", 0.4878, 0.2873, 0.0024], ["Ge", 0.7606, 0.9771, 0.9968], ["Ge", 0.48, 0.785, 0.9984], ["Ge", 0.7743, 0.489, 0.0029], ["Ga", 0.6548, 0.2016, 0.5724], ["O", 0.3607, 0.4721, 0.7656], ["Si", 0.5496, 0.9826, 0.7679], ["O", 0.4383, 0.7214, 0.8476], ["O", 0.7617, 0.4185, 0.8961], ["Ga", 0.73, 0.5623, 0.914], ["O", 0.9051, 0.7705, 0.6259], ["O", 0.6509, 0.171, 0.6801], ["O", 0.1831, 0.0534, 0.5084], ["Ga", 0.0537, 0.1609, 0.6428], ["Si", 0.0401, 0.6787, 0.7884], ["Ga", 0.7047, 0.9503, 0.8383], ["Ga", 0.57, 0.9102, 0.9246], ["O", 0.9789, 0.663, 0.957], ["Ga", 0.3891, 0.3897, 0.8084], ["O", 0.9328, 0.6966, 0.8189], ["O", 0.1161, 0.0224, 0.6266], ["O", 0.853, 0.9946, 0.8432], ["O", 0.4556, 0.5764, 0.7052], ["O", 0.2094, 0.5296, 0.5156], ["Si", 0.9672, 0.7877, 0.4809], ["O", 0.715, 0.789, 0.8275], ["O", 0.5087, 0.5015, 0.6326], ["O", 0.3742, 0.3843, 0.986], ["O", 0.6578, 0.0503, 0.6015], ["O", 1.0, 0.1596, 0.7863], ["Ga", 0.726, 0.0647, 0.6528], ["O", 0.655, 0.9789, 0.5292], ["O", 0.8858, 0.0679, 0.6384], ["Ga", 0.0728, 0.6851, 0.6241], ["Si", 0.4466, 0.4707, 0.6742], ["Si", 0.5103, 0.3988, 0.5993], ["O", 0.8781, 0.5321, 0.691], ["Si", 0.8606, 0.5746, 0.7345], ["O", 0.4535, 0.058, 0.7451], ["O", 0.6161, 0.8992, 0.738], ["Si", 0.7097, 0.9424, 0.5709], ["O", 0.0834, 0.5631, 0.8877], ["O", 0.9539, 0.4313, 0.8266], ["Si", 0.3728, 0.5972, 0.7443], ["Ga", 0.3147, 0.0493, 0.7209], ["O", 0.7379, 0.1744, 0.4626], ["Ga", 0.1655, 0.306, 0.6998], ["O", 0.1896, 0.9957, 0.7559], ["O", 0.8955, 0.2411, 0.8799], ["O", 0.0084, 0.2147, 0.5942], ["O", 0.5008, 0.4243, 0.4675], ["O", 0.4681, 0.0546, 0.93], ["Si", 0.8235, 0.4455, 0.8097], ["O", 0.0752, 0.806, 0.7724], ["Ga", 0.6142, 0.2318, 0.7906], ["Si", 0.0443, 0.0307, 0.4995], ["Si", 0.1646, 0.9183, 0.6554], ["O", 0.2324, 0.6799, 0.4584], ["Ga", 0.9114, 0.0895, 0.5786], ["O", 0.7081, 0.4018, 0.6756], ["O", 0.3072, 0.4501, 0.6619], ["O", 0.5459, 0.7788, 0.9519], ["O", 0.1422, 0.6017, 0.8077], ["O", 0.4439, 0.6921, 0.7716], ["O", 0.2249, 0.2269, 0.4488], ["O", 0.8865, 0.357, 0.4339], ["O", 0.5973, 0.6248, 0.8928], ["O", 0.7271, 0.6304, 0.6434], ["O", 0.6833, 0.817, 0.5937], ["O", 0.6418, 0.0651, 0.7942], ["Si", 0.6314, 0.3006, 0.6985], ["Ga", 0.7234, 0.817, 0.7149], ["Ga", 0.9783, 0.071, 0.8286], ["O", 0.3209, 0.3194, 0.5226], ["Si", 0.765, 0.2975, 0.8737], ["Si", 0.272, 0.3674, 0.6242], ["O", 0.8082, 0.6338, 0.5712], ["O", 0.2937, 0.9708, 0.8876], ["O", 0.6824, 0.017, 0.9527], ["O", 0.4966, 0.8997, 0.8024], ["O", 0.1102, 0.3155, 0.5244], ["Ga", 0.1393, 0.9461, 0.8804], ["O", 0.3218, 0.2024, 0.8931], ["O", 0.2503, 0.6549, 0.7312], ["O", 0.863, 0.8723, 0.9781], ["O", 0.7485, 0.3239, 0.8242], ["Ga", 0.4834, 0.3545, 0.5148], ["O", 0.5766, 0.2653, 0.9616], ["O", 0.0897, 0.5786, 0.6611], ["Ga", 0.9898, 0.6963, 0.9052], ["O", 0.2419, 0.1937, 0.7298], ["O", 0.768, 0.9119, 0.6752], ["O", 0.9939, 0.6164, 0.7477], ["O", 0.303, 0.4337, 0.9076], ["O", 0.2358, 0.3689, 0.8387], ["O", 0.0295, 0.8153, 0.4387], ["Ga", 0.6054, 0.1487, 0.928], ["Si", 0.9084, 0.5305, 0.5775], ["O", 0.6579, 0.293, 0.7446], ["O", 0.8066, 0.2064, 0.56], ["O", 0.5111, 0.0532, 0.4591], ["O", 0.4741, 0.4859, 0.8421], ["O", 0.8463, 0.9158, 0.4068], ["O", 0.3631, 0.8817, 0.9849], ["Si", 0.332, 0.0753, 0.916], ["Si", 0.7892, 0.5019, 0.6556], ["O", 0.4958, 0.3464, 0.6912], ["Ga", 0.6281, 0.0953, 0.4924], ["Ga", 0.1331, 0.569, 0.7098], ["O", 0.1845, 0.2758, 0.6462], ["O", 0.075, 0.8245, 0.9026], ["O", 0.75, 0.5586, 0.8272], ["Si", 0.8039, 0.6877, 0.8387], ["O", 0.1235, 0.4228, 0.7294], ["Ga", 0.0904, 0.1308, 0.7452], ["O", 0.0321, 0.5974, 0.5822], ["O", 0.997, 0.8984, 0.5088], ["O", 0.0852, 0.4973, 0.4516], ["Si", 0.4152, 0.7857, 0.8055], ["Si", 0.0115, 0.2095, 0.905], ["O", 0.8269, 0.7649, 0.4702], ["Ga", 0.955, 0.2869, 0.5469], ["O", 0.6656, 0.203, 0.8831], ["O", 0.9713, 0.124, 0.5251], ["O", 0.0366, 0.1892, 0.6967], ["O", 0.0489, 0.8966, 0.6848], ["O", 0.8211, 0.4687, 0.7632], ["O", 0.7749, 0.6879, 0.7369], ["O", 0.3734, 0.8644, 0.4331], ["O", 0.6022, 0.9578, 0.8774], ["O", 0.2127, 0.4272, 0.5858], ["O", 0.2815, 0.9611, 0.6789], ["Si", 0.1384, 0.5962, 0.4809], ["O", 0.1077, 0.9608, 0.8268], ["O", 0.8358, 0.6716, 0.8867], ["Si", 0.2121, 0.4078, 0.5393], ["O", 0.4721, 0.2577, 0.8102], ["O", 0.5652, 0.2133, 0.5259], ["O", 0.7131, 0.5725, 0.9657], ["O", 0.1788, 0.8029, 0.6283], ["O", 0.2457, 0.0777, 0.9546], ["O", 0.282, 0.8311, 0.8046], ["O", 0.621, 0.3145, 0.606], ["O", 0.8637, 0.4611, 0.6178], ["O", 0.0294, 0.6715, 0.4982], ["O", 0.0179, 0.0573, 0.4531], ["Ga", 0.9228, 0.9107, 0.6533], ["Ga", 0.1893, 0.5293, 0.9248], ["Si", 0.1679, 0.8981, 0.7892], ["O", 0.8733, 0.3847, 0.9809], ["Si", 0.2506, 0.3215, 0.8849], ["Si", 0.5086, 0.6061, 0.8593], ["O", 0.8509, 0.9458, 0.5716], ["O", 0.112, 0.3117, 0.8987], ["O", 0.9917, 0.1939, 0.9513], ["O", 0.2122, 0.5804, 0.9721], ["Ga", 0.2164, 0.2052, 0.5001], ["O", 0.91, 0.4376, 0.5423], ["Ga", 0.1013, 0.4786, 0.8381], ["O", 0.0562, 0.0929, 0.8816], ["O", 0.5041, 0.4514, 0.5558], ["O", 0.394, 0.3137, 0.6078], ["Si", 0.7778, 0.7164, 0.6082]]}, "structure_after_r2scan": {"lattice_angstrom": [[11.361, 0.0, 0.0], [0.0, 11.361, 0.0], [0.0, 0.0, 34.24]], "sites_fractional": [["Ge", 0.026, 0.9489, 0.4162], ["Ge", 0.2856, 0.2824, 0.408], ["Ge", 0.9852, 0.4628, 0.4134], ["Ge", 0.2776, 0.7537, 0.4164], ["Ge", 0.4679, 0.9799, 0.417], ["Ge", 0.7748, 0.2521, 0.4224], ["Ge", 0.4558, 0.4247, 0.4182], ["Ge", 0.7933, 0.7971, 0.4153], ["Ge", 0.1249, 0.3674, 0.3699], ["Ge", 0.3788, 0.1232, 0.3722], ["Ge", 0.1507, 0.865, 0.3674], ["Ge", 0.3846, 0.6047, 0.3779], ["Ge", 0.6297, 0.3641, 0.3775], ["Ge", 0.8574, 0.1181, 0.3723], ["Ge", 0.6175, 0.8716, 0.3787], ["Ge", 0.8805, 0.6268, 0.3784], ["Ge", 0.9968, 0.2398, 0.3318], ["Ge", 0.2571, 0.0065, 0.3293], ["Ge", 0.0015, 0.7468, 0.3325], ["Ge", 0.249, 0.5016, 0.3319], ["Ge", 0.506, 0.2481, 0.3317], ["Ge", 0.7368, 0.9927, 0.3317], ["Ge", 0.4993, 0.7421, 0.3347], ["Ge", 0.7497, 0.502, 0.3351], ["Ge", 0.125, 0.125, 0.2903], ["Ge", 0.375, 0.375, 0.2903], ["Ge", 0.125, 0.625, 0.2903], ["Ge", 0.375, 0.875, 0.2903], ["Ge", 0.625, 0.125, 0.2903], ["Ge", 0.875, 0.375, 0.2903], ["Ge", 0.625, 0.625, 0.2903], ["Ge", 0.875, 0.875, 0.2903], ["Ge", 0.0, 0.0, 0.2489], ["Ge", 0.25, 0.25, 0.2489], ["Ge", 0.0, 0.5, 0.2489], ["Ge", 0.25, 0.75, 0.2489], ["Ge", 0.5, 0.0, 0.2489], ["Ge", 0.75, 0.25, 0.2489], ["Ge", 0.5, 0.5, 0.2489], ["Ge", 0.75, 0.75, 0.2489], ["Ge", 0.125, 0.375, 0.2074], ["Ge", 0.375, 0.125, 0.2074], ["Ge", 0.125, 0.875, 0.2074], ["Ge", 0.375, 0.625, 0.2074], ["Ge", 0.625, 0.375, 0.2074], ["Ge", 0.875, 0.125, 0.2074], ["Ge", 0.625, 0.875, 0.2074], ["Ge", 0.875, 0.625, 0.2074], ["Ge", 0.0, 0.25, 0.1659], ["Ge", 0.25, 0.0, 0.1659], ["Ge", 0.0, 0.75, 0.1659], ["Ge", 0.25, 0.5, 0.1659], ["Ge", 0.5, 0.25, 0.1659], ["Ge", 0.75, 0.0, 0.1659], ["Ge", 0.5, 0.75, 0.1659], ["Ge", 0.75, 0.5, 0.1659], ["Ge", 0.125, 0.125, 0.1244], ["Ge", 0.375, 0.375, 0.1244], ["Ge", 0.125, 0.625, 0.1244], ["Ge", 0.375, 0.875, 0.1244], ["Ge", 0.625, 0.125, 0.1244], ["Ge", 0.875, 0.375, 0.1244], ["Ge", 0.625, 0.625, 0.1244], ["Ge", 0.875, 0.875, 0.1244], ["Ge", 0.9964, 0.0026, 0.0804], ["Ge", 0.2468, 0.2492, 0.0826], ["Ge", 0.0018, 0.4998, 0.0828], ["Ge", 0.2434, 0.7562, 0.0807], ["Ge", 0.4992, 0.0048, 0.0835], ["Ge", 0.7455, 0.2513, 0.0827], ["Ge", 0.501, 0.5069, 0.0844], ["Ge", 0.7466, 0.7504, 0.0838], ["Ge", 0.1189, 0.369, 0.0398], ["Ge", 0.3803, 0.1337, 0.0415], ["Ge", 0.1144, 0.8783, 0.0353], ["Ge", 0.3809, 0.6334, 0.0426], ["Ge", 0.626, 0.3861, 0.0436], ["Ge", 0.8628, 0.1254, 0.0386], ["Ge", 0.6215, 0.877, 0.0431], ["Ge", 0.8752, 0.6285, 0.0441], ["Ge", 0.9614, 0.2715, 0.9974], ["Ge", 0.2656, 0.9988, 0.0017], ["Ge", 0.9607, 0.7648, 0.9969], ["Ge", 0.2725, 0.4842, 0.0087], ["Ge", 0.4849, 0.2867, 0.0028], ["Ge", 0.754, 0.9783, 0.998], ["Ge", 0.476, 0.7853, 0.0001], ["Ge", 0.7689, 0.4925, 0.0028], ["Ga", 0.6425, 0.2036, 0.572], ["O", 0.34, 0.4774, 0.7674], ["Si", 0.532, 0.9877, 0.7686], ["O", 0.4149, 0.7247, 0.8469], ["O", 0.7347, 0.4297, 0.8961], ["Ga", 0.7124, 0.5744, 0.9142], ["O", 0.8897, 0.7699, 0.6248], ["O", 0.6443, 0.1728, 0.6804], ["O", 0.1776, 0.0596, 0.5115], ["Ga", 0.0392, 0.1617, 0.641], ["Si", 0.0267, 0.6853, 0.7882], ["Ga", 0.6898, 0.9633, 0.8388], ["Ga", 0.5579, 0.9135, 0.9265], ["O", 0.9787, 0.6703, 0.9567], ["Ga", 0.3723, 0.3954, 0.8099], ["O", 0.9224, 0.7055, 0.8198], ["O", 0.1108, 0.0272, 0.626], ["O", 0.8314, 0.0257, 0.8437], ["O", 0.4402, 0.5739, 0.7064], ["O", 0.2004, 0.5355, 0.5161], ["Si", 0.9627, 0.7911, 0.4809], ["O", 0.7089, 0.8038, 0.8278], ["O", 0.4955, 0.5009, 0.6335], ["O", 0.3701, 0.3819, 0.9861], ["O", 0.6476, 0.0519, 0.6009], ["O", 0.9868, 0.173, 0.785], ["Ga", 0.7151, 0.0665, 0.6519], ["O", 0.6411, 0.9819, 0.5286], ["O", 0.8745, 0.067, 0.6368], ["Ga", 0.0592, 0.6864, 0.6224], ["Si", 0.4333, 0.4692, 0.6749], ["Si", 0.4997, 0.399, 0.5998], ["O", 0.8611, 0.5427, 0.691], ["Si", 0.8435, 0.5827, 0.7347], ["O", 0.43, 0.0602, 0.7479], ["O", 0.6016, 0.9128, 0.7367], ["Si", 0.6963, 0.944, 0.5699], ["O", 0.0711, 0.5767, 0.8878], ["O", 0.9398, 0.442, 0.8272], ["Si", 0.354, 0.5991, 0.7442], ["Ga", 0.2962, 0.0538, 0.7204], ["O", 0.7328, 0.1818, 0.4648], ["Ga", 0.1491, 0.3123, 0.6971], ["O", 0.1685, 0.0052, 0.755], ["O", 0.879, 0.2602, 0.8831], ["O", 0.994, 0.2151, 0.5927], ["O", 0.4965, 0.4273, 0.4675], ["O", 0.4543, 0.0584, 0.9307], ["Si", 0.8095, 0.455, 0.81], ["O", 0.0621, 0.8118, 0.7718], ["Ga", 0.5989, 0.2379, 0.7906], ["Si", 0.0421, 0.0338, 0.4998], ["Si", 0.1518, 0.9202, 0.6547], ["O", 0.2277, 0.6849, 0.4596], ["Ga", 0.8973, 0.0905, 0.5764], ["O", 0.6973, 0.4049, 0.6759], ["O", 0.2939, 0.4472, 0.6627], ["O", 0.5394, 0.78, 0.9531], ["O", 0.1295, 0.6095, 0.8077], ["O", 0.4226, 0.6978, 0.7708], ["O", 0.2282, 0.2224, 0.4501], ["O", 0.8825, 0.3613, 0.4344], ["O", 0.5805, 0.6385, 0.8922], ["O", 0.7107, 0.6318, 0.642], ["O", 0.6698, 0.8185, 0.5925], ["O", 0.6227, 0.0709, 0.7951], ["Si", 0.6217, 0.3022, 0.6984], ["Ga", 0.7069, 0.8244, 0.7151], ["Ga", 0.9629, 0.0858, 0.8272], ["O", 0.3131, 0.327, 0.5232], ["Si", 0.7471, 0.3085, 0.8742], ["Si", 0.2601, 0.369, 0.6235], ["O", 0.7937, 0.6334, 0.5701], ["O", 0.2747, 0.9835, 0.8879], ["O", 0.6704, 0.0173, 0.9548], ["O", 0.4878, 0.8984, 0.8027], ["O", 0.1017, 0.3192, 0.5247], ["Ga", 0.1208, 0.9608, 0.8795], ["O", 0.3057, 0.2137, 0.8972], ["O", 0.2325, 0.6562, 0.7301], ["O", 0.8569, 0.8732, 0.9802], ["O", 0.7344, 0.3344, 0.8247], ["Ga", 0.476, 0.3602, 0.5149], ["O", 0.5742, 0.2617, 0.9625], ["O", 0.0742, 0.5815, 0.66], ["Ga", 0.9756, 0.7083, 0.9051], ["O", 0.2263, 0.2004, 0.7272], ["O", 0.7542, 0.9144, 0.6747], ["O", 0.9774, 0.6225, 0.7481], ["O", 0.2857, 0.4466, 0.9097], ["O", 0.221, 0.3769, 0.8408], ["O", 0.0332, 0.8095, 0.4398], ["Ga", 0.5956, 0.1473, 0.927], ["Si", 0.8947, 0.531, 0.5768], ["O", 0.6468, 0.2949, 0.7447], ["O", 0.7932, 0.2068, 0.5578], ["O", 0.5058, 0.0608, 0.4577], ["O", 0.4563, 0.4901, 0.8445], ["O", 0.873, 0.9353, 0.4019], ["O", 0.3599, 0.8827, 0.987], ["Si", 0.3177, 0.0828, 0.9178], ["Si", 0.7754, 0.5061, 0.6552], ["O", 0.4851, 0.346, 0.6917], ["Ga", 0.6185, 0.1008, 0.4925], ["Ga", 0.1143, 0.5714, 0.709], ["O", 0.1693, 0.2781, 0.6441], ["O", 0.0481, 0.844, 0.902], ["O", 0.7374, 0.5701, 0.827], ["Si", 0.7921, 0.698, 0.839], ["O", 0.103, 0.4249, 0.728], ["Ga", 0.0734, 0.1417, 0.7432], ["O", 0.0185, 0.5981, 0.5808], ["O", 0.9983, 0.9, 0.5088], ["O", 0.0842, 0.4993, 0.4512], ["Si", 0.397, 0.7911, 0.8048], ["Si", 0.9958, 0.2214, 0.9058], ["O", 0.8237, 0.7874, 0.467], ["Ga", 0.9434, 0.2873, 0.5452], ["O", 0.6508, 0.2101, 0.8828], ["O", 0.9607, 0.1258, 0.5231], ["O", 0.0192, 0.1947, 0.6946], ["O", 0.0343, 0.9, 0.6833], ["O", 0.8051, 0.4765, 0.7634], ["O", 0.7581, 0.6965, 0.7381], ["O", 0.3682, 0.8689, 0.434], ["O", 0.5954, 0.9673, 0.8803], ["O", 0.2038, 0.4338, 0.5858], ["O", 0.2676, 0.9583, 0.6798], ["Si", 0.1313, 0.6003, 0.4807], ["O", 0.0872, 0.9694, 0.8258], ["O", 0.8211, 0.681, 0.8872], ["Si", 0.2025, 0.4133, 0.5392], ["O", 0.4583, 0.2651, 0.8109], ["O", 0.5531, 0.217, 0.5259], ["O", 0.708, 0.5799, 0.9662], ["O", 0.1641, 0.8046, 0.6274], ["O", 0.2362, 0.0784, 0.9574], ["O", 0.2679, 0.8475, 0.8042], ["O", 0.6094, 0.3135, 0.607], ["O", 0.8519, 0.4647, 0.618], ["O", 0.017, 0.6703, 0.4975], ["O", 0.0241, 0.0567, 0.4525], ["Ga", 0.9078, 0.9095, 0.6521], ["Ga", 0.1683, 0.5389, 0.9271], ["Si", 0.1505, 0.908, 0.7885], ["O", 0.8692, 0.3885, 0.9816], ["Si", 0.2353, 0.3328, 0.8875], ["Si", 0.488, 0.6127, 0.8603], ["O", 0.8382, 0.9461, 0.5699], ["O", 0.0964, 0.3246, 0.9012], ["O", 0.9817, 0.196, 0.9519], ["O", 0.2006, 0.5795, 0.975], ["Ga", 0.2118, 0.2101, 0.5013], ["O", 0.8955, 0.4372, 0.542], ["Ga", 0.0874, 0.4891, 0.8391], ["O", 0.0409, 0.1094, 0.88], ["O", 0.4971, 0.4542, 0.5567], ["O", 0.3823, 0.3149, 0.6078], ["Si", 0.7626, 0.7169, 0.6068]]}, "definitions": "The barrier for holes is the channel's valence edge less the insulator's, and that for electrons is the insulator's conduction edge less the channel's. By our own rule, the glass's valence edge passes over one filled level for every 20 anions, which in oxides usually puts it 0.2 to 0.7 eV under the highest, and with nitrogen can put it further. Its conduction edge passes over up to as many empty levels that are spread over fewer than ten atoms.", "run_times": ["r²SCAN and HSE06 on the channel's crystal in our DFT code (8 atoms): 44 s on 16 vCPUs (Intel Xeon).", "melt, quench and vibrations of the glass with PET-MAD, 6 runs (121 atoms): 2,472 to 2,570 s each on 4 vCPUs (AMD EPYC).", "r²SCAN relaxation of the glass in our DFT code, 6 runs (121 atoms): 271 to 536 s each on 16 vCPUs (AMD EPYC, Intel Xeon).", "levels of the glass in our DFT code, once with HSE06 and twice with dielectric-dependent PBE0, 6 runs (121 atoms): 306 to 722 s each on 16 vCPUs (AMD EPYC).", "melt and quench of the insulator on the channel with PET-MAD, 10 runs (247 atoms): 637 to 1,507 s each on 16 vCPUs (AMD EPYC).", "r²SCAN relaxation of the stack in our DFT code, 10 runs (247 atoms): 247 to 859 s each on 16 vCPUs (AMD EPYC, Intel Xeon)."]}